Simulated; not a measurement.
{"formula": "ZrNiSn", "space_group": "F-43m", "property": "the gap, split-off energies, and Rashba and valley splittings of an insulator", "method": {"name": "a study of the band edges with spin–orbit coupling, starting from the crystal as relaxed in r²SCAN", "program": "dft", "settings": {"functional": "r2SCAN"}, "run_in": "r²SCAN with spin–orbit coupling", "as_run": ["The DFT code calculated the crystal again in r²SCAN with spin–orbit coupling, self-consistently and with no atom moved."], "in_general": "The DFT code finds the band edges self-consistently with spin–orbit coupling, on the ground state's structure. A Rashba or other linear coefficient is half the slope at which the spins' branches part, from where time reversal joins them. In r²SCAN, split-off energies lie typically 5% under the measurements in Carrier and Wei (arXiv:cond-mat/0403409). One giant Rashba splitting matches Sakano's photoemission (arXiv:1205.3005). The gaps are too narrow. The DFT code gives the levels and spins. Our own scripts take their differences and slopes, and take the crystal field out of a split-off energy by Hopfield's model."}, "notes": ["The DFT code calculated the crystal again in r²SCAN with spin–orbit coupling, self-consistently and with no atom moved."], "structure": {"cell": {"a": 6.114}, "sites": [["Zr", "4a", 0, 0, 0], ["Ni", "4c", 0.25, 0.25, 0.25], ["Sn", "4b", 0.5, 0.5, 0.5]], "relaxed_in": "r²SCAN", "starting_structure": "a calculated one from the Materials Project"}, "values": {"band_gap_with_spin–orbit_coupling_in_r²SCAN_in_eV": 0.61, "split-off_energy_of_the_valence_edge_in_r²SCAN_in_eV": 0.021, "spin_splitting_at_the_valence_edge_in_r²SCAN_in_meV": 1, "linear_coefficient_of_the_valence_edge's_spin_splitting_in_r²SCAN_in_eV_Å": null, "share_of_Rashba's_pattern_in_the_valence_edge's_spins_in_r²SCAN_in_%": null, "share_of_the_valence_edge's_spins_on_one_axis_in_r²SCAN_in_%": null, "overall_share_of_the_valence_edge's_spins_on_one_axis_in_r²SCAN_in_%": null, "split-off_energy_of_the_conduction_edge_in_r²SCAN_in_eV": null, "spin_splitting_at_the_conduction_edge_in_r²SCAN_in_meV": 3, "linear_coefficient_of_the_conduction_edge's_spin_splitting_in_r²SCAN_in_eV_Å": 0.16, "share_of_Rashba's_pattern_in_the_conduction_edge's_spins_in_r²SCAN_in_%": 0, "share_of_the_conduction_edge's_spins_on_one_axis_in_r²SCAN_in_%": 50, "overall_share_of_the_conduction_edge's_spins_on_one_axis_in_r²SCAN_in_%": 33, "valley_splitting_of_the_valence_edge_in_r²SCAN_in_meV": 0}, "notes_on_the_results": {"notes": ["Band gap with the coupling: 0.61 eV, indirect, from a point near k = (0.01, 0.01, 0.01) to a point near k = (1, 0.01, 0), against 0.61 eV without it. Here k is in the reciprocal axes of the conventional cell.", "Without the coupling, the valence edge at Γ is a threefold level. With it, the edge there is fourfold, counting spins, and a twofold level lies 21 meV lower, which is the split-off energy.", "Without the coupling, the conduction edge isn't a threefold level that lies clear of the other bands, so it gets no split-off energy.", "Spins at the valence edge: the band's two branches lie within 1 meV of each other. At Γ the level is fourfold, or nearly, so no one linear coefficient describes it.", "Spins at the conduction edge: the band's two branches lie 2.7 meV apart. The edge lies 0.009 Å⁻¹ from X, where time reversal makes them meet, and under 1 meV lower than the band there. Near X they part by 2αk, with a linear coefficient α of 0.16 eV Å across [1 0 0] and next to nothing along it. The spins turn the opposite way to k as k goes round the point, in Dresselhaus's pattern. Their component along any one axis makes up at most 50% of their squared length, with each direction of k weighted by its splitting squared. By the same measure, Rashba's pattern makes up 0%. The points that are equivalent to it, or nearly, have other axes, and over them all the share is 33%."]}, "run_times": {"this_calculation": ["r²SCAN+SOC single point with band energies (3 atoms, 7×7×7 k-mesh, with a search for the band edges over many further k-points): 43 s on 4 vCPUs (AMD EPYC)."]}}